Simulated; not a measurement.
{"formula": "Cu2BrCl", "space_group": "I-42d", "property": "spin–orbit splittings at the band edges", "method": {"name": "r²SCAN with spin–orbit coupling", "program": "dft", "known_error": "In our tests on 11 semiconductors with no atom heavier than tellurium, r²SCAN's split-off energies were typically 5% under the measured ones (in Carrier and Wei, arXiv:cond-mat/0403409), while its gaps are usually too narrow, and its spin splittings have had only one test against measurement (Sakano et al., arXiv:1205.3005)."}, "notes": ["The bands, and so the gap, were made self-consistent with spin–orbit coupling, with no atom moved.", "The remaining notes are on the crystal's structure and ground state.", "r²SCAN binds monovalent Cu in halides too weakly against divalent Cu and the metal, by 0.3 to 0.5 eV for each Cu atom in our tests against measurement. So it makes the real CuCl, CuBr and CuI unstable, and halides with less Cu too stable.", "r²SCAN puts Cu's and Ag's filled d levels too high, so such a compound's gap is typically 1 to 2 eV too narrow, and can close."], "values": {"r²SCAN_gap_without_the_coupling_eV": 0.95, "r²SCAN_gap_with_the_coupling_eV": 0.93, "valence_top_at": "Γ", "conduction_bottom_at": "Γ", "valence_spin_splitting_meV": 0, "valence_spin_splitting_coefficient_α_eV_Å": "under 0.05", "conduction_spin_splitting_meV": 0, "conduction_spin_splitting_coefficient_α_eV_Å": "under 0.05"}, "structure": {"cell": {"a": 5.492, "c": 11.058}, "sites": [["Cu", "8d", 0.2721, 0.25, 0.125], ["Br", "4a", 0, 0, 0], ["Cl", "4b", 0, 0, 0.5]], "relaxed_in": "r²SCAN", "starting_structure": "a calculated one from the Alexandria database"}, "ground_state": {"method": "r²SCAN", "program": "dft", "energy_above_hull_meV_per_atom": 53, "magnetic_order": "none"}, "notes_on_the_results": {"notes": ["Without the coupling, the valence edge at Γ has three levels within 13 meV. With it, the second pair of levels there lies 19 meV lower than the first, and the third 28 meV lower. The closest fit to one threefold level has a split-off energy of 21 meV, with the reverse of the coupling's sign in p orbitals. That doesn't count as a value, since unrelated levels can fit so small an energy by chance.", "Without the coupling, the conduction edge isn't a threefold level that lies clear of the other bands, so it gets no split-off energy.", "Spins at the valence edge: the band's two branches lie within 1 meV of each other. Near Γ they have no splitting that is linear in k, or one with a coefficient under 0.05 eV Å. The fit gives about 0.029, which is too small to be resolved here.", "Spins at the conduction edge: the band's two branches lie within 1 meV of each other. Near Γ they have no splitting that is linear in k, or one with a coefficient under 0.05 eV Å."]}, "run_times": {"this_property": ["r²SCAN+SOC single point with band energies (8 atoms, 5×5×5 k-mesh, with a search for the band edges over many further k-points): 23 s on 16 vCPUs (Intel Xeon)."]}}